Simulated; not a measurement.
{"formula": "HoAu3Al7", "space_group": "R-3c", "property": "optical response and colour of a metal", "method": {"name": "r²SCAN", "program": "our DFT code", "known_error": "In our tests on 21 metals, its reflectance near 633 nm missed the measured one by 4 percentage points in the median, but by 19 to 28 in copper, TiN and AuAl₂, and in an earlier test by 38 in VN."}, "notes": ["The spectrum is that of independent particles, without local fields or spin–orbit coupling. The free electrons' damping isn't calculated, but taken as 0.1 eV. The transitions between bands are smeared by 0.1 eV, and their lifetimes, which would smooth peaks and dips, are left out.", "A reflectance is a flat surface's at normal incidence, and the colour is that of its mirror reflection in daylight. They and ε are means over polarisations. The film is free-standing and has that mean ε, and the sunlight is AM1.5G. The sphere is far smaller than the wavelength, and a value for a range is a mean over photon energy.", "r²SCAN puts the filled d bands of Au too high, so any transitions from them begin too low, in a true metal by some tenths of an eV. The 4f electrons of Ho are held in the core, so every transition from or to them is missing.", "The lowest plasmon is taken as the first energy at which ε₁ rises through zero with an ε₂ under 2, or under 5 if that zero is sharp. The strongest peak of energy loss can lie far higher. Over 8 eV ε₁ often grazes zero, so the plasmon can be many eV wide, and another zero could have counted. Its energy hasn't been tested against measurement.", "The remaining notes are on the crystal's structure and ground state.", "Ho is calculated as trivalent, with its 4f electrons held in the core, so their moment and levels are left out. Its PAW file is pslibrary's, regenerated with an added f projector that was set by agreement with VASP.", "The ground state's values with spin–orbit coupling are our DFT code's without it, plus the changes that VASP finds in r²SCAN, since our DFT code can't add it with our PAW files that hold 4f electrons in the core."], "values": {"unscreened_plasma_energy_of_free_electrons_eV": 3.62, "least_unscreened_plasma_energy_over_polarisations_eV": 2.39, "polarisation_of_plasmon_and_onset": "across c", "lowest_plasmon_eV": 15.65, "interband_onset_eV": null, "reflectance_percent": {"450 nm": 58, "550 nm": 58, "633 nm": 59, "650 nm": 58}, "permittivity_at_633_nm": {"ε1": 8.4, "ε2": 33}, "interband_ε2": {"0.5 eV": 20, "0.75 eV": 18, "1 eV": 24, "1.25 eV": 31, "1.5 eV": 29, "2 eV": 33, "3 eV": 22, "5 eV": 7.0}, "colour_CIELAB": {"L*": 81, "a*": 0, "b*": 0, "C*": 0}, "sunlight_absorbed_by_an_opaque_piece_percent": 43, "daylight_through_a_10_nm_film_percent": 14, "width_of_hyperbolic_range_eV": 0.0, "absorption_of_a_small_sphere_in_water_um2_per_um3": {"400 to 700 nm": 9.7, "700 to 1350 nm": 3.4}, "mean_interband_ε2_from_800_to_2500_nm": 25}, "structure": {"cell": {"a": 8.04, "c": 20.932}, "sites": [["Ho", "6b", 0, 0, 0], ["Au", "18e", 0.3255, 0, 0.25], ["Al", "6a", 0, 0, 0.25], ["Al", "36f", 0.01, 0.2052, 0.1371]], "relaxed_in": "r²SCAN", "starting_structure": "a measured one from the Crystallography Open Database"}, "ground_state": {"method": "r²SCAN", "program": "our DFT code", "energy_above_hull_meV_per_atom": 0, "magnetic_order_without_4f_moments": "none"}, "notes_on_the_results": {"notes": ["The free electrons' plasma energy is 3.62 eV (4.1 across c and 2.4 along c). The plasmon is given for light polarised across c, where the crystal conducts best. That polarisation's ε₁ first rises through zero at 0.72 eV, but with an ε₂ of 27 that is too damped to count as a plasmon. The lowest zero that is sharp, or has little loss, is the plasmon at 15.65 eV.", "Up to 8 eV, the mean ε₂ of the transitions between bands has a local peak of 33 at 2.0 eV. For light polarised across c, the ε₂ of the transitions between bands is already over 1 at 0.3 eV, the lowest energy that is looked at, so no onset is given. A clear window, in which it stays under 1 just above the plasmon, is looked for only where the plasmon lies under 5 eV.", "The absorption of a small sphere of it in water has no strong, clear peak between 0.5 and 5 eV, but rises to 63 μm² per μm³ by 5 eV. The sphere's plasmon needs ε₁ near −3.5 and a small ε₂.", "From 2.23 eV to 2.98 eV, ε₁ is negative for one polarisation and positive for another, and that is the widest of several such stretches. But to count as hyperbolic it has to be larger in size than ε₂ in both, and no such range is 0.05 eV wide. Within that stretch it comes nearest at 2.58 eV, where ε is −3.4 + 25i across c and 3.5 + 27i along c."]}, "run_times": {"this_property": ["Our DFT code, r²SCAN single point with independent-particle optics (22 atoms, 196 k-points, 125 empty bands): 13 min on 16 vCPUs (AMD EPYC)."]}}